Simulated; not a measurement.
{"formula": "P4S3", "space_group": "Pnma", "property": "electric field gradients and quadrupole couplings", "method": {"name": "r²SCAN+rVV10", "program": "dft", "known_error": "In our tests on 74 crystals, 83 quadrupole couplings of various elements lay typically 10% from the measured ones, and within 25% four times in five, though small ones can be far off."}, "notes": ["The gradients are for atoms at rest. Vzz is the tensor's principal value of largest size. A coupling is the size of eQVzz/h, for the isotope's tabulated quadrupole moment Q (Stone, IAEA, INDC(NDS)-0833, 2021). A site's number counts its element's sites in the structure's order.", "The remaining notes are on the crystal's structure and ground state.", "In a crystal of molecules, the gap in r²SCAN+rVV10 was typically 35 to 45% narrower than by G₀W₀ in our tests."], "caution": "Some of these results are doubtful; see the notes after them.", "structure": {"cell": {"a": 10.842, "b": 9.792, "c": 6.415}, "sites": [["P", "4c", 0.0825, 0.25, 0.1072], ["P", "4c", 0.3314, 0.25, 0.6827], ["P", "8d", 0.0681, 0.635, 0.7313], ["S", "4c", 0.5254, 0.25, 0.7058], ["S", "8d", 0.1912, 0.5854, 0.9731]], "relaxed_in": "r²SCAN+rVV10", "starting_structure": "a calculated one from the Materials Project"}, "values": {"sites": {"P1": {"Vzz_1e21_V_per_m2": 8.08, "asymmetry": 0.73}, "P2": {"Vzz_1e21_V_per_m2": -10.9, "asymmetry": 0.01}, "P3": {"Vzz_1e21_V_per_m2": 8.22, "asymmetry": 0.65}, "S1": {"Vzz_1e21_V_per_m2": -18.6, "asymmetry": 0.96, "Vzz_axis": "along b", "isotope": "33S", "quadrupole_coupling_size_MHz": 31.2, "highest_NQR_line_MHz": 17.8}, "S2": {"Vzz_1e21_V_per_m2": -18.8, "asymmetry": 0.95, "Vzz_axis": "at 90° to its shortest bond (to P)", "isotope": "33S", "quadrupole_coupling_size_MHz": 31.6, "highest_NQR_line_MHz": 18.0}}}, "ground_state": {"method": "r²SCAN+rVV10", "program": "dft", "energy_above_hull_meV_per_atom": 4, "magnetic_order": "none"}, "notes_on_the_results": {"notes": ["By Löwdin's projections, S1's p orbital along the axis of Vzz holds 1.79 electrons, and the two across it 1.27 each on average; S2's p orbital along the axis of Vzz holds 1.79 electrons, and the two across it 1.27 each on average. These counts move charge from anions to cations, so they compare only between sites with like neighbours, and to about 0.03 electron. In our tests such counts followed large changes of a gradient, but not always those of about 10%.", "Where the asymmetry is near 1, Vzz's sign and axis say little."]}, "run_times": {"this_property": ["r²SCAN+rVV10 single point with electric field gradients (28 atoms, 60 k-points): 12 s on 16 vCPUs (AMD EPYC).", "r²SCAN+rVV10 single point (28 atoms, 60 k-points): 19 s on 16 vCPUs (AMD EPYC).", "Together these used 8.3 vCPU-minutes."]}}